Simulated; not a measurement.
{"formula": "SrAl2Cl8", "space_group": "P2/c", "property": "effective masses", "method": {"name": "r²SCAN+rVV10 without spin–orbit coupling or phonons, as the bare bands' conductivity masses, averaged over each edge's carriers at 300 K", "program": "The DFT code and BoltzTraP2 26.3.1", "known_error": "We have no test on bands as narrow as its holes', whose masses depend strongly on the functional, and whose real carriers often hop as small polarons, while in our tests the electrons' masses of 12 semiconductors were 8% off HSE06's."}, "notes": ["The layers lie in the bc plane.", "A carrier's mass is the harmonic mean over directions.", "The distance to the next band is the least at one k-point, among the states within 0.1 eV of the edge.", "The remaining notes are on the crystal's structure and ground state.", "The gap of a halide in r²SCAN+rVV10 is typically 25 to 35% too narrow, by our tests."], "values": {"electron_mass_mₑ": 0.53, "electron_masses_by_direction_mₑ": {"along c": 0.43, "along b": 0.48, "normal to the bc plane": 0.83}, "electron_mass_within_layers_mₑ": 0.45, "electron_density_of_states_mass_mₑ": 0.54, "effective_density_of_conduction_states_at_300_K_per_cm3": 9.8e+18, "conduction_bottom_at": "Γ", "distance_to_the_next_conduction_band_eV": 0.68, "hole_mass_mₑ": 4.3, "hole_masses_by_direction_mₑ": {"along b": 2.0, "along a": 7.7, "normal to the ab plane": 15}, "hole_mass_within_layers_mₑ": 3.6, "hole_density_of_states_mass_mₑ": 5.2, "effective_density_of_valence_states_at_300_K_per_cm3": 3e+20, "valence_top_at": "Γ", "distance_to_the_next_valence_band_eV": 0.0}, "structure": {"cell": {"a": 6.709, "b": 6.959, "c": 12.832, "beta": 92.23}, "sites": [["Sr", "2e", 0, 0.1703, 0.25], ["Al", "4g", 0.182, 0.2564, 0.9139], ["Cl", "4g", 0.1222, 0.171, 0.6175], ["Cl", "4g", 0.2654, 0.4935, 0.3279], ["Cl", "4g", 0.235, 0.3273, 0.0754], ["Cl", "4g", 0.3521, 0.0107, 0.8676]], "relaxed_in": "r²SCAN+rVV10", "starting_structure": "a calculated one from the Materials Project"}, "ground_state": {"method": "r²SCAN+rVV10", "program": "dft", "energy_above_hull_meV_per_atom": 0, "magnetic_order": "none"}, "run_times": {"this_property": ["r²SCAN+rVV10 single point with band energies, 5 runs (22 atoms, 18 k-points): from 12 s (bands at 30 k-points) to 61 s (bands at 164 k-points) on 16 vCPUs (AMD EPYC), summing to 2.9 min.", "BoltzTraP2, band interpolation and Boltzmann transport (22 atoms, 14 bands, 384 irreducible k-points): 5 s on 4 vCPUs (Intel Xeon).", "Together these used 46 vCPU-minutes."]}}